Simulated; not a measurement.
{"material": "HfO2 with Al on 6.25% of the cation sites and compensating vacancies on 1.56% of the O sites, with the dopants in quasi-random arrangement 2, stress-free", "series": ["HfO2 with 2 Al on cation sites and 1 anion vacancy, in a cell of 32 formula units, stress-free: the dopants' arrangement changes", "HfO2 with 2 X on cation sites and 1 anion vacancy, in a cell of 32 formula units, with the dopants in quasi-random arrangement 2, stress-free: the element X changes", "HfO2 with 2n Al on cation sites and n anion vacancies, in a cell of 32 formula units, with the dopants in quasi-random arrangement 2, stress-free: the number n changes"], "method": "Plane-wave PAW DFT in our DFT code, with static nuclei, in a neutral periodic cell of 32 formula units, Hf30Al2O63. Structures were searched with the learned potential PET-MAD, which also proposed the steps, and relaxed on r²SCAN+rVV10's forces at the k-point (¼, ¼, ¼). Values in r²SCAN, PBEsol and LDA are each relaxed again in that functional, on its own lattice, and HSE06's are single points on the r²SCAN+rVV10 structures. Energies, gaps and charges are taken on four k-points that include Γ, after a search for lower electronic states, which also tries spin in the main method, and in the others if the gap is narrow. A gap is between the last filled and the first empty level there, a defect's included. The smooth cutoff is centred at 570 eV, or 510 eV in HSE06. The cell's edges are free and its angles held. The polar phase's long axis is a, its polar and spacer layers alternate along b, and its polar axis is c. Space groups are those of the pure oxides. The starting state was tested for a plateau by relaxing its atoms further, towards 0.001 eV/Å, and then its cell if they moved, and any fall of over 0.5 meV per formula unit was kept. The reversed states and any minimum on a route weren't tested so. The cations are in one fixed quasi-random arrangement. Coordinations are Hoppe's effective ones, with their weighted bond lengths. The dopants' and vacancies' sites aren't searched again in the reversed state, so it can differ in energy. Uniform reversal is a climbing elastic band on which the rows of anions along c are held in step, as is the ions' net shift along a and b. The atoms are otherwise free. A barrier is its top over the starting state. That top wasn't tested for a second unstable direction, so a lower way may lie beside it. The polarisation is half the charge that a reversal moves along c, by Berry phases. Those phases, and the images' and the reversed state's energies, are at (¼, ¼, ¼). The steepest slope is the field along c at which the band's own path would run downhill throughout. Nothing is relaxed in a field, so it only estimates the intrinsic coercive field. Real films switch by nuclei and moving walls, at lower fields. The free path holds no atoms, and its barrier depends on the cell's size. It was searched with PET-MAD, on which its way between the saddles rests. The other methods have only the saddle that is highest in the main one.", "known_errors": ["The checks against measurements give mean differences, for r²SCAN+rVV10 unless another method is named. Our marks were set beforehand. A value's is in brackets, and changes between compositions or stresses have to be within 50% of their size, with 80% going the right way.", "The polarisation by the tetragonal route, against spontaneous ones inferred from Y-doped HfO2 films: 12% off on 3 values (mark 20%). This met our marks.", "That polarisation, against √3 times the remanent one of (111) HfO2 films with Ce, Y or Zr: 2.1 times as large on 5 values (mark 20%); the changes are 46% off; 2 of 2 go the right way. This missed our marks. A remanent value counts only the part of a film that is polar and switches.", "The steepest slope of a uniform reversal's energy against its polarisation, on the route where it's least, against the coercive fields along c of (111) HfO2 films with Ce, Y or Zr: 7.7 times as large on 5 values (mark 50%). This missed our marks. Films switch by nuclei and moving walls.", "Barriers have no measured values. Other dopants weren't checked, nor the effects of vacancies or strain.", "VASP's r²SCAN+rVV10 differs by 4% on 22 barriers (of 74 meV per formula unit on average).", "In undoped crystals, on 24 barriers (of 106 meV per formula unit on average), the differences from the RPA are 5% for r²SCAN+rVV10, 7% for r²SCAN, 5% for PBEsol, 9% for LDA and 12% for HSE06.", "The free path is searched twice, the second time harder, and the lower sound one is kept. ", "Our DFT code warns that the Berry phases' mesh is coarse, but 2×2×4 k-points changed 15 polarisations by 0.3% at most.", "Another quasi-random arrangement of the dopants changed 48 uniform barriers by 11% on average, and 37 meV per formula unit at most."], "starting_state": {"r²SCAN+rVV10": {"a_b_c_A": [5.239, 5.002, 5.032], "volume_per_cation_site_A3": 32.96, "by_element": {"Al": {"bond_A": 1.881, "bader_charge_e": 2.58}, "Hf": {"coordination": 6.6, "bond_A": 2.124, "bader_charge_e": 2.73}, "O": {"coordination": 3.3, "bond_A": 2.106, "bader_charge_e": -1.38}}, "mean_anion_shifts_from_fluorite_A": {"tetragonal_along_a": 0.365, "polar_along_c": 0.252, "antipolar_along_c": 0.283}}, "gap_eV": {"r²SCAN+rVV10": 4.5, "HSE06": 5.68}}, "uniform_reversal": {"by the tetragonal structure": {"motion": "The threefold oxygens go back through their fluorite sites, and the same layers end polar.", "barrier_meV_per_formula_unit": {"r²SCAN+rVV10": 58.9, "r²SCAN": 55.8, "PBEsol": 53.9, "LDA": 55.1, "HSE06": 53.3}, "polarisation_uC_per_cm2": {"r²SCAN+rVV10": 46.7, "r²SCAN": 43.6, "PBEsol": 47.1, "LDA": 50.3}, "steepest_slope_as_a_field_there_and_back_MV_per_cm": {"r²SCAN+rVV10": [19.1, 31.3], "r²SCAN": [22.5, 29.6], "PBEsol": [17.2, 28.4], "LDA": [15.0, 29.1]}, "reversed_state's_energy_meV_per_formula_unit": {"r²SCAN+rVV10": 0.0, "r²SCAN": 0.0, "PBEsol": 0.0, "LDA": 0.0}, "r²SCAN+rVV10": {"tetragonal_minimum": "a distorted one, in which only 50% of the Hf and Zr that could have eight bonds keep them", "anions'_mean_travel_against_the_cations_A": 0.504, "effective_charge_of_an_anion_over_that_travel_e": -1.94, "images": {"charge_switched_uC_per_cm2": [0.0, 8.2, 18.7, 32.9, 41.0, 49.7, 56.6, 63.9, 69.6, 74.9, 82.6, 87.6, 93.4], "energy_meV_per_formula_unit": [0.0, 12.4, 39.9, 54.7, 47.7, 29.7, 19.4, 28.7, 49.4, 59.0, 46.9, 15.7, 0.0], "largest_force_left_eV_per_A": 0.04}}, "top": {"r²SCAN+rVV10": {"a_b_c_A": [5.204, 5.052, 5.042], "volume_per_cation_site_A3": 33.13, "by_element": {"Al": {"coordination": 4.4, "bond_A": 1.847, "bader_charge_e": 2.58}, "Hf": {"coordination": 6.3, "bond_A": 2.118, "bader_charge_e": 2.73}, "O": {"coordination": 3.1, "bond_A": 2.097, "bader_charge_e": -1.38}}, "mean_anion_shifts_from_fluorite_A": {"tetragonal_along_a": 0.326, "polar_along_c": -0.152, "antipolar_along_c": -0.112}}, "gap_eV": {"r²SCAN+rVV10": 4.94, "HSE06": 6.1}}}, "with the layers changing roles": {"motion": "The spacer layers turn polar as the polar ones turn into spacers. Halfway is the Pbcn structure, or the tetragonal one where the antipolar shift vanishes.", "barrier_meV_per_formula_unit": {"r²SCAN+rVV10": 54.9, "r²SCAN": 31.8, "PBEsol": 54.4, "HSE06": 21.2}, "HSE06_along_the_band": {"about": "The r²SCAN+rVV10 top is image 4, where the start is 0. HSE06 was run on each inner image whose r²SCAN+rVV10 energy over the start is positive and exceeds 80% of HSE06's at that top, and its highest counts as its top. Its own path wasn't relaxed.", "energy_by_image_meV_per_formula_unit": {"2": 14.9, "3": 20.9, "4": 16.8, "5": -6.5, "6": -21.6, "7": -4.7, "8": 16.9, "9": 21.2, "10": 14.2}}, "polarisation_uC_per_cm2": {"r²SCAN+rVV10": 46.9, "r²SCAN": 44.0, "PBEsol": 47.4, "LDA": 50.5}, "steepest_slope_as_a_field_there_and_back_MV_per_cm": {"r²SCAN+rVV10": [12.0, 12.1], "r²SCAN": [15.1, 15.1], "PBEsol": [11.7, 12.4], "LDA": [16.7, 17.1]}, "reversed_state's_energy_meV_per_formula_unit": {"r²SCAN+rVV10": -2.6, "r²SCAN": -1.6, "PBEsol": -4.3, "LDA": -5.9}, "antipolar_shift_near_halfway_A": {"r²SCAN+rVV10": 0.39, "r²SCAN": 0.4, "PBEsol": 0.39, "LDA": 0.38}, "r²SCAN+rVV10": {"anions'_mean_travel_against_the_cations_A": 0.506, "effective_charge_of_an_anion_over_that_travel_e": -1.94, "images": {"charge_switched_uC_per_cm2": [0.0, 9.3, 19.3, 27.5, 33.4, 41.7, 46.2, 50.6, 59.1, 66.1, 74.2, 84.2, 93.8], "energy_meV_per_formula_unit": [0.0, 10.7, 34.7, 50.9, 55.0, 45.2, 38.4, 46.2, 55.0, 49.1, 32.2, 8.1, -2.6], "largest_force_left_eV_per_A": 0.04}}, "top": {"r²SCAN+rVV10": {"a_b_c_A": [5.485, 4.968, 5.107], "volume_per_cation_site_A3": 34.79, "by_element": {"Al": {"bond_A": 1.87, "bader_charge_e": 2.58}, "Hf": {"coordination": 5.8, "bond_A": 2.083, "bader_charge_e": 2.73}, "O": {"coordination": 2.9, "bond_A": 2.067, "bader_charge_e": -1.38}}, "mean_anion_shifts_from_fluorite_A": {"tetragonal_along_a": 0.482, "polar_along_c": 0.08, "antipolar_along_c": 0.317}}, "gap_eV": {"r²SCAN+rVV10": 4.73, "HSE06": 5.95}}}, "across the cation planes": {"motion": "The threefold oxygens go on through a plane of cations, by the Pbcm structure. That moves charge the opposite way to the other two routes.", "barrier_meV_per_formula_unit": {"r²SCAN+rVV10": 162.8, "r²SCAN": 182.1, "PBEsol": 162.7, "LDA": 152.8, "HSE06": 199.6}, "polarisation_uC_per_cm2": {"r²SCAN+rVV10": 73.8, "r²SCAN": 75.6, "PBEsol": 73.4, "LDA": 72.7}, "steepest_slope_as_a_field_there_and_back_MV_per_cm": {"r²SCAN+rVV10": [15.1, 16.6], "r²SCAN": [17.0, 17.7], "PBEsol": [15.3, 17.1], "LDA": [15.4, 17.0]}, "reversed_state's_energy_meV_per_formula_unit": {"r²SCAN+rVV10": 9.2, "r²SCAN": 13.6, "PBEsol": 9.1, "LDA": 6.6}, "r²SCAN+rVV10": {"anions'_mean_travel_against_the_cations_A": 0.754, "effective_charge_of_an_anion_over_that_travel_e": -2.05, "images": {"charge_switched_uC_per_cm2": [0.0, 5.9, 15.7, 29.9, 50.6, 77.6, 97.5, 115.2, 129.5, 140.1, 147.6], "energy_meV_per_formula_unit": [0.0, 6.7, 33.5, 76.0, 132.1, 162.8, 144.4, 98.1, 49.8, 18.8, 9.2], "largest_force_left_eV_per_A": 0.04}}, "top": {"r²SCAN+rVV10": {"a_b_c_A": [5.233, 4.966, 4.896], "volume_per_cation_site_A3": 31.81, "by_element": {"Al": {"coordination": 4.9, "bond_A": 1.903, "bader_charge_e": 2.58}, "Hf": {"coordination": 6.3, "bond_A": 2.118, "bader_charge_e": 2.71}, "O": {"coordination": 3.1, "bond_A": 2.09, "bader_charge_e": -1.38}}, "mean_anion_shifts_from_fluorite_A": {"tetragonal_along_a": 0.371, "polar_along_c": 0.633, "antipolar_along_c": 0.632}}, "gap_eV": {"r²SCAN+rVV10": 4.05, "HSE06": 5.18}}}}, "easiest_uniform_route": {"r²SCAN+rVV10": "with the layers changing roles", "r²SCAN": "with the layers changing roles", "PBEsol": "by the tetragonal structure or with the layers changing roles (within 2 meV)", "LDA": "by the tetragonal structure", "HSE06": "with the layers changing roles"}, "lowest_free_path_found": {"search": "PET-MAD relaxed 14 paths, towards 3 reversed states. The one that was kept, by its r²SCAN+rVV10 top, began as the route by the tetragonal structure, taken as a moving front. It has 4 high summits in PET-MAD, of which r²SCAN+rVV10 refined 2.", "barrier_meV_per_formula_unit": {"r²SCAN+rVV10": 39.3, "r²SCAN": 34.8, "PBEsol": 36.4, "LDA": 37.9}, "r²SCAN+rVV10": {"barrier_eV_per_cell": 1.26, "barrier_over_the_lowest_uniform_one": 0.72, "rows_of_oxygen_at_the_top": {"under a fifth of the way": 0, "on their way": 5, "over four fifths of the way": 3}}, "top": {"r²SCAN+rVV10": {"a_b_c_A": [5.216, 5.056, 5.047], "volume_per_cation_site_A3": 33.28, "by_element": {"Al": {"coordination": 4.5, "bond_A": 1.817, "bader_charge_e": 2.58}, "Hf": {"coordination": 6.3, "bond_A": 2.117, "bader_charge_e": 2.73}, "O": {"coordination": 3.1, "bond_A": 2.091, "bader_charge_e": -1.38}}, "mean_anion_shifts_from_fluorite_A": {"tetragonal_along_a": 0.329, "polar_along_c": -0.12, "antipolar_along_c": -0.055}}, "gap_eV": {"r²SCAN+rVV10": 5.07, "HSE06": 6.26}}}, "changes": {"from": "HfO2 with Al on 6.25% of the cation sites and compensating vacancies on 1.56% of the O sites, stress-free", "the barrier to uniform reversal by the tetragonal structure, in meV per formula unit": {"r²SCAN+rVV10": -1.2, "r²SCAN": 0.0, "PBEsol": -2.2, "LDA": -4.9, "HSE06": -1.1, "methods_agree_on_the_sign": "too close to tell"}, "the barrier to uniform reversal with the layers changing roles, in meV per formula unit": {"r²SCAN": -20.5, "HSE06": -21.7, "methods_agree_on_the_sign": "yes among these, but there is no value in LDA", "note": "The other case's record lists a doubt on this."}, "the barrier to uniform reversal across the cation planes, in meV per formula unit": {"r²SCAN+rVV10": 8.2, "r²SCAN": 13.5, "PBEsol": 9.5, "LDA": 5.1, "HSE06": 15.9, "methods_agree_on_the_sign": "yes"}, "the barrier on the lowest free path found, in meV per formula unit": {"r²SCAN+rVV10": 0.8, "LDA": -0.9, "methods_agree_on_the_sign": "too close to tell", "note": "In the other case the free path's top may not be its true saddle. The two paths lead to different reversed states, by different routes, which the methods can rank differently."}, "the polarisation that reverses by the tetragonal structure, in μC/cm²": {"r²SCAN+rVV10": 2.2, "r²SCAN": 1.7, "PBEsol": 1.7, "LDA": 2.0, "methods_agree_on_the_sign": "yes"}, "the polarisation that reverses across the cation planes, in μC/cm²": {"r²SCAN+rVV10": 1.4, "r²SCAN": 1.7, "PBEsol": 2.0, "LDA": 2.0, "methods_agree_on_the_sign": "yes"}}, "r²SCAN+rVV10_structure_at_the_top_with_the_layers_changing_roles": {"cell_A": [[10.97, 0.0, 0.0], [0.0, 9.936, 0.0], [0.0, 0.0, 10.214]], "fractional_positions": {"Al": "0.0640 0.9728 0.9961; 0.9697 0.2672 0.2857", "Hf": "0.0197 0.0131 0.4987; 0.9724 0.2378 0.7638; 0.0255 0.4895 0.0216; 0.0203 0.5064 0.5158; 0.9793 0.7503 0.2590; 0.9791 0.7538 0.7685; 0.2192 0.0091 0.2542; 0.2201 0.0050 0.7520; 0.2789 0.2441 0.0122; 0.2721 0.2485 0.5108; 0.2226 0.4960 0.2666; 0.2186 0.4999 0.7642; 0.2778 0.7427 0.0149; 0.2647 0.7466 0.5071; 0.5303 0.9975 0.0135; 0.5180 0.0039 0.5126; 0.4772 0.2498 0.2635; 0.4747 0.2481 0.7587; 0.5266 0.5055 0.0088; 0.5218 0.5075 0.5098; 0.4742 0.7476 0.2655; 0.4712 0.7472 0.7584; 0.7269 0.9976 0.2707; 0.7233 0.0066 0.7587; 0.7638 0.2574 0.0062; 0.7717 0.2465 0.5084; 0.7349 0.4989 0.2590; 0.7278 0.5108 0.7548; 0.7806 0.7533 0.0127; 0.7775 0.7474 0.5133", "O": "0.1616 0.1069 0.0892; 0.0822 0.1387 0.3476; 0.1501 0.1330 0.6113; 0.0716 0.0980 0.8602; 0.0719 0.3799 0.1892; 0.1751 0.3989 0.4339; 0.0678 0.3923 0.6778; 0.1730 0.3829 0.9260; 0.1651 0.6144 0.1147; 0.0942 0.6328 0.3699; 0.1572 0.6259 0.6190; 0.0820 0.6145 0.8680; 0.0743 0.8908 0.1602; 0.1708 0.9008 0.4180; 0.0714 0.8936 0.6619; 0.1815 0.8797 0.9124; 0.4196 0.1271 0.1139; 0.3385 0.1253 0.3626; 0.4019 0.1227 0.6159; 0.3319 0.1277 0.8595; 0.3282 0.3577 0.1758; 0.4253 0.3577 0.4250; 0.3217 0.3571 0.6744; 0.4280 0.3570 0.9238; 0.4174 0.6276 0.1147; 0.3400 0.6227 0.3647; 0.4063 0.6272 0.6108; 0.3372 0.6223 0.8649; 0.3243 0.8595 0.1752; 0.4222 0.8561 0.4266; 0.3195 0.8564 0.6699; 0.4283 0.8556 0.9258; 0.6826 0.1108 0.1120; 0.5922 0.1265 0.3663; 0.6511 0.1337 0.6174; 0.5861 0.1295 0.8706; 0.5868 0.3828 0.1673; 0.6762 0.3950 0.4237; 0.5709 0.4002 0.6754; 0.6762 0.4014 0.9192; 0.6707 0.6194 0.1118; 0.5936 0.6236 0.3601; 0.6558 0.6323 0.6134; 0.5865 0.6272 0.8624; 0.5778 0.8897 0.1784; 0.6730 0.8942 0.4344; 0.5686 0.8996 0.6780; 0.6794 0.8943 0.9227; 0.8487 0.1318 0.3493; 0.9007 0.1200 0.6124; 0.8278 0.1344 0.8647; 0.8386 0.3381 0.1768; 0.9259 0.3585 0.4282; 0.8204 0.3560 0.6719; 0.9240 0.3519 0.9272; 0.9140 0.6208 0.1179; 0.8450 0.6220 0.3675; 0.9065 0.6258 0.6211; 0.8361 0.6344 0.8631; 0.8274 0.8579 0.1790; 0.9219 0.8615 0.4202; 0.8228 0.8574 0.6780; 0.9385 0.8645 0.9336"}}, "run_times": ["tighter r²SCAN+rVV10 relaxations of the phases in our DFT code, 5 runs (95 atoms): 58 to 204 s each on 8 vCPUs (Intel Xeon).", "one route's r²SCAN+rVV10 relaxations and elastic bands in our DFT code, with starts and steps from PET-MAD, 4 runs (95 atoms): 373 to 701 s each on 16 vCPUs (AMD EPYC).", "a search for paths with PET-MAD, and its r²SCAN+rVV10 saddles in our DFT code, 2 runs (95 atoms): 1,303 to 1,591 s each on 16 vCPUs (AMD EPYC, Intel Xeon).", "r²SCAN+rVV10 single points in our DFT code, with a search for lower electronic states and Bader charges (95 atoms): 2,003 s on 8 vCPUs (Intel Xeon).", "the phases, bands and saddle relaxed again in r²SCAN, in our DFT code, with steps from PET-MAD (95 atoms): 2,326 s on 8 vCPUs (Intel Xeon).", "tighter r²SCAN relaxations of the phases in our DFT code (95 atoms): 303 s on 8 vCPUs (Intel Xeon).", "r²SCAN single points in our DFT code, with a search for lower electronic states (95 atoms): 1,136 s on 8 vCPUs (Intel Xeon).", "the phases, bands and saddle relaxed again in PBEsol, in our DFT code, with steps from PET-MAD (95 atoms): 1,115 s on 8 vCPUs (Intel Xeon).", "tighter PBEsol relaxations of the phases in our DFT code (95 atoms): 666 s on 8 vCPUs (Intel Xeon).", "PBEsol single points in our DFT code, with a search for lower electronic states (95 atoms): 234 s on 8 vCPUs (Intel Xeon).", "the phases, bands and saddle relaxed again in LDA, in our DFT code, with steps from PET-MAD (95 atoms): 2,005 s on 8 vCPUs (Intel Xeon).", "tighter LDA relaxations of the phases in our DFT code (95 atoms): 188 s on 8 vCPUs (Intel Xeon).", "LDA single points in our DFT code, with a search for lower electronic states (95 atoms): 318 s on 8 vCPUs (Intel Xeon).", "HSE06 single points in our DFT code, with a search for lower electronic states (95 atoms): 2,969 s on 16 vCPUs (AMD EPYC).", "r²SCAN+rVV10 single points in our DFT code, with a search for lower electronic states and Berry phases (95 atoms): 946 s on 16 vCPUs (AMD EPYC).", "r²SCAN single points in our DFT code, with a search for lower electronic states and Berry phases (95 atoms): 2,508 s on 8 vCPUs (Intel Xeon).", "PBEsol single points in our DFT code, with a search for lower electronic states and Berry phases (95 atoms): 725 s on 8 vCPUs (Intel Xeon).", "LDA single points in our DFT code, with a search for lower electronic states and Berry phases (95 atoms): 552 s on 8 vCPUs (AMD EPYC).", "HSE06 single points in our DFT code, with a search for lower electronic states (95 atoms): 82 s on one H100."]}